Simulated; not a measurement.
{"formula": "Ni(O2)2(SO4)2", "space_group": "P-1", "property": "a calculation that gave no result", "of": {"calculation": "small strains"}, "method": {"name": "small strains, for the crystal as relaxed in r²SCAN+rVV10", "program": "The DFT code for the ground state"}, "notes": ["The remaining notes are on the crystal's structure and ground state.", "r²SCAN+rVV10 can give a metal moments that are too large, or that the real one lacks, and can choose the wrong order."], "caution": "The crystal's structure or ground state is in some doubt; see the notes after the results.", "structure": {"cell": {"a": 4.406, "b": 5.669, "c": 7.889, "alpha": 92.15, "beta": 95.23, "gamma": 96.98}, "sites": [["Ni", "1a", 0, 0, 0], ["S", "2i", 0.6079, 0.2403, 0.8684], ["O", "2i", 0.3302, 0.5635, 0.2355], ["O", "2i", 0.2115, 0.7387, 0.9565], ["O", "2i", 0.2875, 0.9918, 0.1931], ["O", "2i", 0.27, 0.2098, 0.8852], ["O", "2i", 0.117, 0.7685, 0.5702], ["O", "2i", 0.1305, 0.26, 0.5097]], "relaxed_in": "r²SCAN+rVV10", "starting_structure": "a calculated one from the Alexandria database"}, "ground_state": {"method": "r²SCAN+rVV10", "program": "dft", "energy_above_hull_meV_per_atom": 80, "magnetic_order": "antiferromagnetic"}, "notes_on_the_results": {"notes": ["A strained cell's electrons did not reach self-consistency.", "The remaining notes are on the crystal's structure and ground state.", "The crystal's relaxation moved far from the starting structure.", "The crystal's O₂ or O₃ groups have unpaired electrons, which r²SCAN+rVV10 spreads into a band. The superoxides of K, Rb and Cs are really insulators (Kováčik et al., 2012, arXiv:1206.1423), and this crystal may well be one too."]}, "run_times": {"this_calculation": ["r²SCAN+rVV10 relaxation in a fixed cell for the elastic constants, 7 runs (30 atoms, 396 k-points, spin-polarised): from 14 min (7 steps) to 34 min (9 steps) on 16 vCPUs (AMD EPYC), summing to 3.2 h.", "r²SCAN+rVV10 relaxation in a fixed cell for the elastic constants, 10 runs (30 atoms, 396 k-points, spin-polarised): from 91 s (9 steps) to 7.9 min (15 steps) on 16 vCPUs (AMD EPYC), summing to 30 min.", "r²SCAN+rVV10 single point for the elastic constants (30 atoms, 396 k-points, spin-polarised): 67 s on 16 vCPUs (AMD EPYC).", "r²SCAN+rVV10 relaxation in a fixed cell for the elastic constants, with its SCF unconverged, 7 runs (30 atoms, 396 k-points, spin-polarised): from 18 min (1 step) to 41 min (2 steps) on 16 vCPUs (AMD EPYC), summing to 3.2 h.", "Together these used 111 vCPU-hours."]}}